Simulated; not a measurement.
{"formula": "LiTlPbF4", "space_group": "P2_1/m", "property": "spin–orbit splittings at the band edges", "method": {"name": "r²SCAN with spin–orbit coupling", "program": "dft", "known_error": "In our tests on 11 semiconductors with no atom heavier than tellurium, r²SCAN's split-off energies were typically 5% under the measured ones (in Carrier and Wei, arXiv:cond-mat/0403409), while its gaps are usually too narrow, and its spin splittings have had only one test against measurement (Sakano et al., arXiv:1205.3005)."}, "notes": ["The bands, and so the gap, were made self-consistent with spin–orbit coupling, with no atom moved.", "The crystal has an inversion, which with time reversal keeps every level twofold, so no band's spins are split.", "Coordinates of k are in the reciprocal axes of the conventional cell.", "The remaining notes are on the crystal's structure and ground state.", "Without spin–orbit coupling, the gap in r²SCAN of a halide of Tl or Pb is typically about 10% too narrow.", "With spin–orbit coupling a gap in r²SCAN is usually too narrow, so it needn't be nearer the real one than the gap without."], "structure": {"cell": {"a": 5.622, "b": 5.773, "c": 7.705, "beta": 106.64}, "sites": [["Li", "2e", 0.1438, 0.25, 0.271], ["Tl", "2e", 0.377, 0.25, 0.8809], ["Pb", "2e", 0.7051, 0.25, 0.466], ["F", "2e", 0.1718, 0.25, 0.5242], ["F", "2e", 0.8066, 0.25, 0.1848], ["F", "4f", 0.3695, 0.0108, 0.2791]], "relaxed_in": "r²SCAN", "starting_structure": "a calculated one from the Alexandria database"}, "values": {"r²SCAN_gap_without_the_coupling_eV": 4.65, "r²SCAN_gap_with_the_coupling_eV": 4.38, "valence_top_at": "near k = (0, 0.46, 0)", "conduction_bottom_at": "near k = (0.43, 0.33, −0.53)", "valence_spin_splitting_meV": 0, "valence_spin_splitting_coefficient_α_eV_Å": 0, "conduction_spin_splitting_meV": 0, "conduction_spin_splitting_coefficient_α_eV_Å": 0}, "ground_state": {"method": "r²SCAN", "program": "dft", "energy_above_hull_meV_per_atom": 63, "magnetic_order": "none"}, "notes_on_the_results": {"notes": ["Without the coupling, neither edge is a threefold level that lies clear of the other bands, so no split-off energy is given."]}, "run_times": {"this_property": ["r²SCAN+SOC single point with band energies (14 atoms, 40 k-points, with a search for the band edges over many further k-points): 21 s on 16 vCPUs (Intel Xeon)."]}}